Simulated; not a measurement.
{"formula": "Li2MnZrS4", "space_group": "P2/m", "property": "magnetic ground state among collinear orders", "method": {"name": "r²SCAN", "program": "dft", "known_error": "On insulators without a U in our tests, it told rightly whether a magnet has a net moment or is an antiferromagnet in 124 of 135, missed measured ordered moments by 0.4 μB on average, and gave an order to 9 of 22 that really have none. Its competing phases and elements may have used any of our builds. Put on one zero, their energies agreed within 0.13 meV per atom in nine of ten, but about one magnetic run in fifty ended in another state."}, "notes": ["The moments are spins alone, and a site's is that within a sphere whose radius is about 0.4 of its atom's shortest bond."], "caution": "Some of these results are doubtful; see the notes after them.", "values": {"magnetic_order": "antiferromagnetic", "kind_of_order_is_decided_in_this_method": true, "net_moment_μB_per_formula_unit": 0.0, "site_moments_μB": {"Mn": [4.32, -4.32]}, "list_of_orders": [{"order": "the ground state's order (spins opposed in all of the Mn–Mn pairs at 3.69 Å, none at 6.37 Å and none at 6.43 Å)", "energy_meV_per_magnetic_atom": -18.1}, {"order": "spins opposed in all of the Mn–Mn pairs at 3.69 Å, none at 6.37 Å and all at 6.43 Å", "energy_meV_per_magnetic_atom": -17.3}, {"order": "spins opposed in none of the Mn–Mn pairs at 3.69 Å, all at 6.37 Å and all at 6.43 Å", "energy_meV_per_magnetic_atom": -12.5}, {"order": "spins opposed in none of the Mn–Mn pairs at 3.69 Å, all at 6.37 Å and none at 6.43 Å", "energy_meV_per_magnetic_atom": -11.0}, {"order": "parallel spins", "energy_meV_per_magnetic_atom": 0}]}, "structure": {"cell": {"a": 6.373, "b": 3.693, "c": 6.428, "beta": 109.22}, "sites": [["Li", "1a", 0, 0, 0], ["Li", "1e", 0.5, 0.5, 0], ["Mn", "1f", 0, 0.5, 0.5], ["Zr", "1g", 0.5, 0, 0.5], ["S", "2m", 0.2469, 0, 0.7356], ["S", "2n", 0.2586, 0.5, 0.2551]], "relaxed_in": "r²SCAN", "starting_structure": "a calculated one from the Alexandria database"}, "ground_state": {"method": "r²SCAN", "program": "dft", "energy_above_hull_meV_per_atom": 30}, "notes_on_the_results": {"notes": ["By their coarse meshes of k-points, the list's energies can be several meV off.", "Spins are opposed in all of the Mn–Mn pairs at 3.69 Å. The spins form alternating (010) layers, 3.7 Å apart.", "This is the lowest state found from nine collinear starts. The list's distances and energies, per Mn, are from rougher runs with fewer k-points, on the structure relaxed from parallel spins. With the full k-points, and relaxed only where that promised a gain, this state lies 18.1 meV per Mn below parallel spins. Relaxing this order promised next to no gain, so its structure is the one to which the parallel start relaxed. The list leaves out further states, from −10.0 up.", "Calculated moments can open a gap as narrow as this crystal's in one that is really a metal, as r²SCAN's do in TaSe₂, though a real gap may also be wider."]}}